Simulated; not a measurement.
{"formula": "ZrCrPt14", "space_group": "P4/mmm", "property": "Bader charges", "method": {"name": "r²SCAN, with Bader's analysis of the density", "program": "our DFT code", "known_error": "In our tests on over 100 crystals, our DFT code's and VASP's mean charges of an element differed by 0.01 e in the median, and by about 0.3 e at most, in perchlorates, where our DFT code's match a calculation with all the electrons."}, "notes": ["Sites are numbered by element in the order of the structure's list, and are given only where an element's atoms differ by 0.05 e or more.", "A Bader charge is not an oxidation state: in a salt it's usually smaller, and in an alloy it also counts how the atoms share the space.", "Our own script averages the atoms' charges, and gives any maximum of the density on a bond between two like atoms of a non-metal or metalloid to those atoms.", "Electrons between the atoms, as in an electride, count as an atom's unless the density has a maximum there.", "The values leave out spin–orbit coupling.", "The remaining notes are on the crystal's structure and ground state.", "r²SCAN puts the magnetic metals Cr, Fe and Co too low in energy beside many of their compounds, so one that has been made can seem unstable, most of all where that element is among its competing phases.", "r²SCAN can give a metal moments that are too large, or that the real one lacks, and can choose the wrong order."], "values": {"mean_charges_e": {"Zr": 1.94, "Cr": 1.22, "Pt": -0.23}, "charges_of_unlike_sites_e": {"Pt1": -0.04, "Pt2": -0.08, "Pt3": -0.05, "Pt4": -0.41, "Pt5": -0.26}, "mean_basin_volumes_Å3": {"Zr": 10.9, "Cr": 9.5, "Pt": 16.2}}, "structure": {"cell": {"a": 5.569, "c": 7.97}, "sites": [["Zr", "1a", 0, 0, 0], ["Cr", "1c", 0.5, 0.5, 0], ["Pt", "1b", 0, 0, 0.5], ["Pt", "1d", 0.5, 0.5, 0.5], ["Pt", "2e", 0, 0.5, 0.5], ["Pt", "2f", 0, 0.5, 0], ["Pt", "8r", 0.2522, 0.2522, 0.2459]], "relaxed_in": "r²SCAN", "starting_structure": "a calculated one from the Alexandria database"}, "ground_state": {"method": "r²SCAN", "program": "our DFT code", "energy_above_hull_meV_per_atom": 34, "magnetic_order": "antiferromagnetic"}, "run_times": {"this_property": ["Our DFT code, r²SCAN single point with Bader charges (32 atoms, 432 k-points, spin-polarised): 4.0 min on 16 vCPUs (Intel Xeon)."]}}